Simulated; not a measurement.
{"formula": "C16H26Cl2N4O4Pt", "space_group": "P-1", "property": "effective masses", "method": {"name": "r²SCAN+rVV10 without spin–orbit coupling or phonons, as the bare bands' conductivity masses, averaged over each edge's carriers at 300 K", "program": "The DFT code and BoltzTraP2 26.3.1"}, "notes": ["A carrier's mass is the harmonic mean over directions.", "The distance to the next band is the least at one k-point, among the states within 0.1 eV of the edge.", "Spin–orbit coupling on its heavy atoms can change the masses markedly.", "Coordinates of k are in the reciprocal axes of the conventional cell."], "caution": "The crystal's structure or ground state is in some doubt; see the notes after the results.", "structure": {"cell": {"a": 7.626, "b": 8.04, "c": 9.47, "alpha": 65.75, "beta": 86.67, "gamma": 65.4}, "sites": [["N", "2i", 0.012, 0.2666, 0.9135], ["N", "2i", 0.2856, 0.8062, 0.0646], ["H", "2i", -0.0029, 0.3947, 0.4043], ["H", "2i", 0.0486, 0.3579, 0.1639], ["H", "2i", 0.1744, 0.1492, 0.4477], ["H", "2i", 0.2353, 0.5072, 0.4361], ["H", "2i", 0.2861, 0.1387, 0.9526], ["H", "2i", 0.2584, 0.2912, 0.6017], ["H", "2i", 0.2518, 0.7076, 0.6188], ["H", "2i", 0.3032, 0.2599, 0.2028], ["H", "2i", 0.3771, 0.4807, 0.882], ["H", "2i", 0.4172, 0.8312, 0.4137], ["H", "2i", 0.4448, 0.4921, 0.6156], ["H", "2i", 0.4526, 0.6742, 0.84], ["H", "2i", 0.4689, 0.8815, 0.565], ["Pt", "1a", 0, 0, 0], ["C", "2i", 0.1476, 0.3081, 0.3931], ["C", "2i", 0.1533, 0.5734, 0.1397], ["C", "2i", 0.1653, 0.366, 0.2182], ["C", "2i", 0.2823, 0.344, 0.479], ["C", "2i", 0.3241, 0.6132, 0.1278], ["C", "2i", 0.4105, 0.6226, 0.6407], ["C", "2i", 0.4723, 0.5463, 0.8156], ["C", "2i", 0.5014, 0.241, 0.4694], ["O", "2i", 0.1826, 0.2824, 0.9028], ["O", "2i", 0.4098, 0.8789, 0.0408], ["Cl", "2i", 0.0181, 0.0072, 0.7513]], "relaxed_in": "r²SCAN+rVV10", "starting_structure": "a measured one from the Crystallography Open Database"}, "values": {"electron_mass_mₑ": 4.1, "electron_masses_by_direction_mₑ": {"at 5° from c": 1.6, "at 19° from b": 16, "at 2° from the normal to the bc plane": 38}, "electron_density_of_states_mass_mₑ": 6.1, "effective_density_of_conduction_states_at_300_K_per_cm3": 3.8e+20, "conduction_bottom_at": "Γ", "distance_to_the_next_conduction_band_eV": 0.21, "hole_mass_mₑ": 3.6, "hole_masses_by_direction_mₑ": {"at 6° from a": 1.8, "at 24° from [1−10]": 4.2, "normal to the ab plane": 39}, "hole_density_of_states_mass_mₑ": 4.1, "effective_density_of_valence_states_at_300_K_per_cm3": 2.1e+20, "valence_top_at": "zone-boundary point k = (0, 0, 0.5)", "distance_to_the_next_valence_band_eV": 0.14}, "ground_state": {"method": "r²SCAN+rVV10", "program": "dft", "energy_above_hull_meV_per_atom": 294, "magnetic_order": "none"}, "notes_on_the_results": {"notes": ["The remaining notes are on the crystal's structure and ground state.", "In our tests on crystals of molecules, so narrow a gap in r²SCAN+rVV10 was typically 25 to 40% narrower than HSE06's."], "on_the_method": {"known_error": "We have no test on crystals of molecules or on bands as narrow as its electrons' and holes', whose masses depend strongly on the functional, and whose real carriers often hop as small polarons."}}, "run_times": {"this_property": ["r²SCAN+rVV10 single point with band energies, 5 runs (53 atoms, 3×3×3 k-mesh): from 23 s (bands at 263 k-points) to 75 s (bands at 296 k-points) on 16 vCPUs, summing to 4.0 min.", "BoltzTraP2, band interpolation and Boltzmann transport (53 atoms, 4 bands, 584 irreducible k-points): 5 s on 4 vCPUs (AMD EPYC).", "Together these used 64 vCPU-minutes."]}}